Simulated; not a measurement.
{"formula": "Mg4B6O12S", "space_group": "I-43m", "property": "relaxed structure and formation energy", "method": {"name": "r²SCAN", "program": "dft", "known_error": "On oxides and halides in our tests, it missed measured formation enthalpies by 0.07 eV per atom and volumes by 1% on average. Its competing phases and elements may have used any of our builds. Put on one zero, their energies agreed within 0.13 meV per atom in nine of ten, but about one magnetic run in fifty ended in another state."}, "notes": ["A learned potential took the relaxation's first steps, and DFT finished it. No distortion of lower symmetry was looked for, except any that an order of spins or orbitals brings, so the crystal may be unstable against one.", "The hull is built from a list of measured and predicted phases of these elements, in the same method. Most of those were relaxed by a learned potential and then loosely by DFT, which in a few left the potential's cell as it was.", "Our list of phases has no other structure of this formula, so none was compared.", "The gap in r²SCAN is typically 20 to 30% too narrow, by our tests."], "values": {"formation_energy_eV_per_atom": -2.677, "energy_above_hull_meV_per_atom": 0, "cohesive_energy_eV_per_atom": 6.2, "band_gap_eV": 6.44, "gap_is_direct": true, "least_direct_gap_eV": 6.44, "density_g_per_cm3": 2.83, "volume_Å3_per_atom": 9.85, "magnetic_order": "none", "dimensions_of_bonding": 3, "is_polar": false, "nearest_neighbours_Å": {"B–O": 1.48, "Mg–O": 1.96, "Mg–S": 2.4}, "neighbours": {"Mg": "3 O at 1.96 Å and 1 S at 2.40 Å [MgO₃S tetrahedron, angles 105 to 114°]", "B": "4 O at 1.48 Å", "O": "2 B at 1.48 Å (134° apart) and 1 Mg at 1.96 Å", "S": "4 Mg at 2.40 Å"}, "shortest_distances_of_other_pairs_Å": {"Mg–Mg": 3.92}, "lowest_mixture_of_other_formulas": [{"formula": "MgB4O7", "space_group": "Pbca", "share_of_atoms": 0.522, "formation_energy_eV_per_atom": -2.694, "structure_is_from": "the Materials Project"}, {"formula": "Mg2B2O5", "space_group": "P2_1/c", "share_of_atoms": 0.391, "formation_energy_eV_per_atom": -2.85, "structure_is_from": "the Materials Project"}, {"formula": "MgS", "space_group": "Fm-3m", "share_of_atoms": 0.087, "formation_energy_eV_per_atom": -1.677, "structure_is_from": "the Materials Project"}], "energy_above_that_mixture_meV_per_atom": -10}, "structure": {"cell": {"a": 7.682}, "sites": [["Mg", "8c", 0.1803, 0.1803, 0.1803], ["B", "12d", 0.25, 0.5, 0], ["O", "24g", 0.1451, 0.1451, 0.4303], ["S", "2a", 0, 0, 0]], "relaxed_in": "r²SCAN", "before_relaxation": {"source": "a guess, made by putting other elements into another crystal's structure, and relaxing or resizing it with learned potentials", "space_group": "I-43m", "cell": {"a": 7.679}, "sites": [["Mg", "8c", 0.1807, 0.1807, 0.1807], ["B", "12d", 0.25, 0.5, 0], ["O", "24g", 0.1451, 0.1451, 0.4307], ["S", "2a", 0, 0, 0]]}}, "notes_on_the_results": {"notes": ["Through its 3 O and 1 S, Mg shares corners with 3 Mg (Mg–S–Mg 109°) and 6 B. Through its 4 O, B shares corners with 4 Mg and 4 B (B–O–B 134°).", "The formation energy is relative to hcp Mg, α-rhombohedral B, O₂ molecules and orthorhombic S₈.", "The relaxed crystal is itself among the listed phases, one built by analogy with a form of Zn₄B₆O₁₂S.", "No moments survive from a start with parallel spins.", "The band gap is direct, at Γ."]}, "run_times": {"relaxation_and_ground_state": ["The learned potential PET-MAD, first guess at the structure, which DFT may not use (23 atoms): 15 s on 4 vCPUs (Intel Xeon).", "r²SCAN single point, 2 runs (23 atoms): 21 s (6×6×6 k-mesh) and 25 s (4×4×4 k-mesh, spin-polarised) on 4 vCPUs (Intel Xeon).", "r²SCAN relaxation (23 atoms, 4×4×4 k-mesh, 4 steps): 15 s on 4 vCPUs (AMD EPYC).", "r²SCAN single point with band energies, 2 runs (23 atoms, 4×4×4 k-mesh): 9 s (bands at 2 k-points) and 30 s (bands at 32 k-points) on 4 vCPUs.", "Together these used 7.7 vCPU-minutes."]}}